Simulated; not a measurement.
{"formula": "VMo5Si2", "space_group": "P-4m2", "property": "orbital make-up of the electronic states", "method": {"name": "r²SCAN, with Löwdin's projections of the states", "program": "our DFT code", "known_error": "In our tests on 61 crystals, our DFT code and VASP agreed within 0.05 eV on a centre and 1 point on a share nine times in ten, but another choice of orbitals often changes a share by 10 to 60% of itself, and typically moves a centre by 0.1 eV, or by 0.3 for an early metal's d and 0.7 for a metal's p."}, "notes": ["Our DFT code projects the states on free atoms' orbitals, made orthogonal by Löwdin's method, and our own script averages over energy, so counts and shares are approximate.", "A shell's centre is the mean energy of the middle 80% of its filled states, over all its element's atoms, and its marks are the means around their 10% and 90% points. Its count includes its share of the bonds, so a formally empty shell has one too.", "Energies are from the Fermi level, and states are counted down to −17 eV. A shell may have gaps between its marks, so its centre is a mean and needn't be a level. Weight in a distant band can pull a mark far out, and the centre too.", "Densities of states are of both spins, and are converged to about 5%, except beside narrow peaks and in dips. Those at the Fermi level are averaged over about 0.1 eV, so beside a steep edge they take in its tail.", "The rest of the states lies in shells that aren't named, such as most elements' outer s, or in no orbital, as between the atoms. Most metals' empty p shells aren't projected on, so their neighbours' counts and shares take in part of that weight."], "values": {"filled_shells": {"V 3d": {"electrons_per_atom": 3.9, "centre_eV": -2.17, "lower_mark_eV": -4.5, "upper_mark_eV": -0.6}, "Mo 4d": {"electrons_per_atom": 5.3, "centre_eV": -3.02, "lower_mark_eV": -5.6, "upper_mark_eV": -1.0}, "Si 3p": {"electrons_per_atom": 2.9, "centre_eV": -4.28, "lower_mark_eV": -6.0, "upper_mark_eV": -1.6}}, "states_at_the_fermi_level_per_eV_per_atom": 0.48, "mean_states_per_eV_per_atom_in_ranges_from_the_fermi_level": {"−1.5 to 0 eV": 0.65, "−0.3 to 0 eV": 0.47, "0 to 0.3 eV": 0.47, "0 to 1.5 eV": 0.65}, "shares_at_the_fermi_level_percent": {"Mo 4d": 68, "V 3d": 20, "Si 3p": 6, "the rest": 6}, "states_at_the_fermi_level_per_eV_per_atom_of_its_element": {"V 3d": 0.78, "Mo 4d": 0.52, "Si 3p": 0.12}}, "structure": {"cell": {"a": 4.877, "c": 4.798}, "sites": [["V", "1a", 0, 0, 0], ["Mo", "1d", 0, 0, 0.5], ["Mo", "4k", 0.2493, 0.5, 0.2496], ["Si", "2g", 0, 0.5, 0.7537]], "relaxed_in": "r²SCAN", "starting_structure": "a calculated one from the Open Quantum Materials Database"}, "ground_state": {"method": "r²SCAN", "program": "our DFT code", "energy_above_hull_meV_per_atom": 0, "magnetic_order": "none"}, "notes_on_the_results": {"notes": ["Within 1.5 eV of the Fermi level the density of states, per eV and atom and averaged over about 0.1 eV, is highest (1.42) at the lower end of that range. Within 1.5 eV of the Fermi level it is lowest (0.28) at −0.75 eV."]}, "run_times": {"this_property": ["Our DFT code, r²SCAN single point with density of states (8 atoms, 392 k-points, 14×14×14 k-mesh for the density of states): 23 s on 16 vCPUs (AMD EPYC)."]}}